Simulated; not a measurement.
{"formula": "Sm2O3", "space_group": "C2/m", "property": "an insulator's optical gap, which is its quasiparticle gap less the exciton's binding", "method": {"name": "G₀W₀ with the Bethe–Salpeter equation, starting from the crystal as relaxed in r²SCAN", "program": "dft", "as_run": ["Optical gap by G₀W₀ and the Bethe–Salpeter equation, in the DFT code, from r²SCAN's states on its structure from r²SCAN. Spin–orbit coupling, phonons and the ions' screening are left out."], "by_quantity": ["optical gap: G₀W₀ and the Bethe–Salpeter equation, for the lowest exciton, which may be dark or indirect; estimated for the indirect exciton, with the direct one at 5.38 eV"], "in_general": "The lowest singlet exciton's binding energy is taken off G₀W₀'s gap from r²SCAN, which copper can make 1 eV too low. Spin–orbit coupling, phonons and the ions' screening are left out. The result missed 45 measured optical gaps above 3 eV by 0.4 eV on average, against HSE06's 0.8. It was 0.3 eV too high in d⁰ and f⁰ oxides under 5 eV, probably partly because our basis is incomplete, and averaged 0.3 too low above 5 eV. The DFT code calculates the quasiparticle levels and solves the equation. Our own scripts extrapolate both in k-points and basis, subtract the binding from the gap, and use the Wannier–Mott formula for an exciton that is too wide.", "caveats": ["No parameter was fitted to measurement, but r²SCAN is G₀W₀'s usual start here because it came nearest to measured gaps in tests, which may have included this crystal.", "Our PAW files hold the 4f electrons of Sm in the core, as those of a trivalent ion, so its 4f moments and levels are left out unless a method treats that shell by name."]}, "notes": ["Optical gap by G₀W₀ and the Bethe–Salpeter equation, in the DFT code, from r²SCAN's states on its structure from r²SCAN. Spin–orbit coupling, phonons and the ions' screening are left out.", "The 4f electrons of Sm are held in the core, so this is the gap between the other bands, and any 4f level inside it is missed. There is no harder PAW file with that core, so every run has the usual one for Sm."], "values": {"optical_gap_by_G₀W₀_and_the_Bethe–Salpeter_equation_in_eV": "5.24 (estimated for the indirect exciton, with the direct one at 5.38 eV)", "energy_of_the_lowest_direct_exciton_by_G₀W₀_and_the_Bethe–Salpeter_equation_in_eV": 5.38, "excess_of_the_least_direct_gap_over_the_band_gap_by_G₀W₀_before_the_exciton_in_eV": 0.14, "binding_energy_of_the_exciton_that_the_optical_gap_counts_in_eV": 0.64, "band_gap_by_G₀W₀_before_the_exciton_in_eV": 5.88, "is_found_to_have_a_dark_or_weak_lowest_exciton_with_no_bright_line_within_0.4_eV_(counted_as_no_if_its_brightness_isn't_calculated)": false}, "structure": {"cell": {"a": 14.233, "b": 3.614, "c": 8.856, "beta": 99.92}, "sites": [["Sm", "4i", 0.1348, 0, 0.4879], ["Sm", "4i", 0.1904, 0, 0.1377], ["Sm", "4i", 0.4663, 0, 0.188], ["O", "2a", 0, 0, 0], ["O", "4i", 0.027, 0, 0.6558], ["O", "4i", 0.2963, 0, 0.3744], ["O", "4i", 0.3248, 0, 0.0279], ["O", "4i", 0.3712, 0, 0.7155]], "relaxed_in": "r²SCAN", "starting_structure": "a measured one from the Crystallography Open Database"}, "notes_on_the_results": {"notes": ["Band gap by G₀W₀: 5.88 eV, indirect, from Γ to the zone-boundary point k = (1, 0, 0). The least direct gap is 6.02 eV, at a point near k = (0.81, 0, −0.13). Here k is in the reciprocal axes of the conventional cell.", "On r²SCAN's bands, all moved by one shift, the equation binds the lowest singlet exciton by 0.66 eV below the least direct gap, with an electronic permittivity of 3.94 in the random-phase approximation, after numerical corrections to the 0.64 and 0.63 eV that meshes of 36 and 80 k-points give. On G₀W₀'s own levels, by a run on a coarse mesh, that becomes 0.64 eV.", "The lowest singlet is dark, with an oscillator strength under 0.0001 per nm³. It sets the optical gap all the same, since it can still absorb a little, by itself or with a phonon. The first bright line lies about 241 meV above it.", "Optical gap: 5.24 eV, with a numerical error of about 0.09 eV. That is an estimate of the indirect exciton's energy. Only the direct exciton is calculated, which lies at 5.38 eV, and the indirect one is taken to be bound as strongly. A compact exciton gains less from an indirect gap, so the real edge may lie somewhat higher. Light makes an indirect exciton only with a phonon, so absorption begins weakly."], "on_the_method": {"caveats": ["Optical gap: 5.24 eV, with a numerical error of about 0.09 eV. That is an estimate of the indirect exciton's energy."], "uncertainty_of_the_calculation": {"optical gap": "0.09 eV"}}}, "run_times": {"this_calculation": ["G₀W₀@r²SCAN quasiparticle energies with their ground state, 4 runs (15 atoms): from 76 s (3 k-points, 569 bands, 100 eV screening cutoff) to 4.8 min (12 k-points, 569 bands, 100 eV screening cutoff) on 4 vCPUs, summing to 14 min.", "G₀W₀@r²SCAN quasiparticle energies with their ground state, 2 runs (15 atoms): 4.1 min (3 k-points, 2,196 bands, 260 eV screening cutoff) and 5.9 min (24 k-points, 569 bands, 100 eV screening cutoff) on 16 vCPUs (AMD EPYC).", "r²SCAN single point with band energies (15 atoms, 60 k-points, bands at 6 k-points): 9 s on 4 vCPUs (AMD EPYC).", "r²SCAN single point with band energies, 3 runs (15 atoms, 200 k-points): from 5 s (bands at 20 k-points) to 6 s (bands at 1 k-point) on 16 vCPUs (AMD EPYC), summing to 17 s.", "r²SCAN DFPT permittivity and Born charges with their ground state (15 atoms, 60 k-points, 80-point k-mesh for the field's response in a reduced basis, 192-point k-mesh for the sum of the electric susceptibility): 75 s on 16 vCPUs (AMD EPYC).", "BSE@r²SCAN singlet and triplet excitons with their ground state and RPA screening, 5 runs (15 atoms): from 16 s (25 k-points, 22 valence and 9 conduction bands, 180 empty bands in the screening, 50 eV screening cutoff) to 99 s (80 k-points, 22 valence and 9 conduction bands, 180 empty bands in the screening, 50 eV screening cutoff) on 16 vCPUs, summing to 5.3 min.", "BSE@G₀W₀@r²SCAN singlet exciton with its quasiparticle energies and ground state (15 atoms, 36 k-points, 22 valence and 9 conduction bands, 509 empty bands in the screening, 100 eV screening cutoff): 9.0 min on 16 vCPUs (AMD EPYC).", "Together these used 7.8 vCPU-hours."]}}